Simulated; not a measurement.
{"formula": "Y2Ni2Pt", "space_group": "Immm", "property": "electric field gradients and quadrupole couplings", "method": {"name": "r²SCAN", "program": "our DFT code", "known_error": "These runs use's own PAW data, which differ from the ground state's."}, "notes": ["The gradients are for atoms at rest. Vzz is the tensor's principal value of largest size. A coupling is the size of eQVzz/h, for the isotope's tabulated quadrupole moment Q (Stone, IAEA, INDC(NDS)-0833, 2021).", "Spin–orbit coupling is left out, which can move the gradients at and beside Pt. In our tests it moved some heavy elements' by next to nothing, and Bi's in Bi₂Se₃ by over half.", "We haven't compared a gradient at Pt with measurement, so the known error doesn't cover it."], "caution": "Some of these results are doubtful; see the notes after them.", "structure": {"cell": {"a": 4.354, "b": 5.147, "c": 8.09}, "sites": [["Y", "4i", 0, 0, 0.2964], ["Ni", "4g", 0, 0.2699, 0], ["Pt", "2b", 0, 0.5, 0.5]], "relaxed_in": "r²SCAN", "starting_structure": "a calculated one from the Alexandria database"}, "values": {"sites": {"Y": {"Vzz_1e21_V_per_m2": -4.87, "asymmetry": 0.49}, "Ni": {"Vzz_1e21_V_per_m2": 5.1, "asymmetry": 0.29, "isotope": "61Ni", "quadrupole_coupling_size_MHz": 20.0, "highest_NQR_line_MHz": 10.1}, "Pt": {"Vzz_1e21_V_per_m2": 19.8, "asymmetry": 0.86, "Vzz_axis": "along c"}}}, "ground_state": {"method": "r²SCAN", "program": "our DFT code", "energy_above_hull_meV_per_atom": 83, "magnetic_order": "none"}, "notes_on_the_results": {"notes": ["By Löwdin's projections in our DFT code, Pt's d orbitals hold 9.04 electrons, and dxy + dx²−y² − (dxz + dyz)/2 − dz² is −0.09, with z along the axis of Vzz. These counts move charge from anions to cations, so they compare only between sites with like neighbours, and to about 0.03 electron. A positive imbalance makes Vzz more positive, but uneven p orbitals, which aren't counted, often outweigh it.", "The gradient at Pt is what is left of large parts that cancel.", "The gradient at Ni is less sure than the known error says. In our repeats of gradients over 0.3 × 10²¹ V/m² that passed our other checks, our DFT code's and VASP's sizes differed by over a quarter at 17 of 48 sites of Ni, against 4% of the sites of most other elements.", "At Y and Ni, a coarser mesh of k-points may change the gradient by up to a quarter, or by 0.04 × 10²¹ V/m² where it is small.", "Where the asymmetry is near 1, Vzz's sign and axis say little."]}, "run_times": {"this_property": ["Our DFT code, r²SCAN single point with electric field gradients (5 atoms, 4,608 k-points): 1.8 min on 4 vCPUs (Intel Xeon).", "Our DFT code, r²SCAN single point with electric field gradients on a coarser k-mesh as a check (5 atoms, 2,025 k-points): 52 s on 4 vCPUs (Intel Xeon).", "Our DFT code, r²SCAN single point (5 atoms, 960 k-points): 17 s on 4 vCPUs (AMD EPYC).", "Together these used 12 vCPU-minutes."]}}